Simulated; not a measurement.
{"formula": "Pd7AgTe2", "space_group": "I4/mmm", "property": "optical response and colour of a metal", "method": {"name": "r²SCAN", "program": "dft", "known_error": "In our tests on 21 metals, its reflectance near 633 nm missed the measured one by 4 percentage points in the median, but by 19 to 28 in copper, TiN and AuAl₂, and in an earlier test by 38 in VN."}, "notes": ["The spectrum is that of independent particles, without local fields or spin–orbit coupling. The free electrons' damping isn't calculated, but taken as 0.1 eV. The transitions between bands are smeared by 0.1 eV, and their lifetimes, which would smooth peaks and dips, are left out.", "A reflectance is a flat surface's at normal incidence, and the colour is that of its mirror reflection in daylight. They and ε are means over polarisations. The film is free-standing and has that mean ε, and the sunlight is AM1.5G. The sphere is far smaller than the wavelength, and a value for a range is a mean over photon energy.", "The lowest plasmon is taken as the first energy at which ε₁ rises through zero with an ε₂ under 2, or under 5 if that zero is sharp."], "values": {"unscreened_plasma_energy_of_free_electrons_eV": 4.23, "least_unscreened_plasma_energy_over_polarisations_eV": 3.75, "polarisation_of_plasmon_and_onset": "along c", "lowest_plasmon_eV": null, "interband_onset_eV": null, "reflectance_percent": {"450 nm": 56, "550 nm": 61, "633 nm": 58, "650 nm": 58}, "permittivity_at_633_nm": {"ε1": -4.2, "ε2": 21}, "interband_ε2": {"0.5 eV": 94, "0.75 eV": 48, "1 eV": 36, "1.25 eV": 26, "1.5 eV": 22, "2 eV": 20, "3 eV": 9.9, "5 eV": 4.2}, "plasmonic_quality_−ε1/ε2_at_633_nm": 0.2, "colour_CIELAB": {"L*": 82, "a*": -2, "b*": 3, "C*": 4}, "sunlight_absorbed_by_an_opaque_piece_percent": 37, "daylight_through_a_10_nm_film_percent": 23, "width_of_hyperbolic_range_eV": 0.0, "absorption_of_a_small_sphere_in_water_um2_per_um3": {"400 to 700 nm": 19, "700 to 1350 nm": 5.3}, "mean_interband_ε2_from_800_to_2500_nm": 40}, "structure": {"cell": {"a": 4.013, "c": 22.363}, "sites": [["Pd", "2a", 0, 0, 0], ["Pd", "4d", 0, 0.5, 0.25], ["Pd", "8g", 0, 0.5, 0.0888], ["Ag", "2b", 0, 0, 0.5], ["Te", "4e", 0, 0, 0.1662]], "relaxed_in": "r²SCAN", "starting_structure": "a calculated one from the Alexandria database"}, "ground_state": {"method": "r²SCAN", "program": "dft", "energy_above_hull_meV_per_atom": 43, "magnetic_order": "none"}, "notes_on_the_results": {"notes": ["The free electrons' plasma energy is 4.23 eV (3.8 across c and 5.0 along c). The plasmon is given for light polarised along c, where the crystal conducts best. That polarisation's ε₁ first rises through zero at 5.86 eV, but with an ε₂ of 3.5 that is too damped to count as a plasmon. With such a loss a zero counts only if its width is under a fifth of its energy, and this one's width is 3.37 eV. That polarisation has no plasmon up to 24 eV.", "For light polarised along c, the ε₂ of the transitions between bands is already over 1 at 0.3 eV, the lowest energy that is looked at, so no onset is given.", "At 633 nm, depending on the polarisation, it reflects 56% across c and 62% along c, a contrast of 5 points by the unrounded values.", "The absorption of a small sphere of it in water has no strong, clear peak between 0.5 and 5 eV, but rises to 102 μm² per μm³ by 5 eV. The sphere's plasmon needs ε₁ near −3.5 and a small ε₂.", "From 4.76 eV to 5.85 eV, ε₁ is negative for one polarisation and positive for another, and that is the widest of several such stretches. But to count as hyperbolic it has to be larger in size than ε₂ in both, and no such range is 0.05 eV wide. Within that stretch it comes nearest at 5.40 eV, where ε is 0.82 + 4.8i across c and −0.82 + 3.1i along c."]}, "run_times": {"this_property": ["r²SCAN single point with independent-particle optics (10 atoms, 324 k-points, 162-point k-mesh for the optics, 178 bands, k·p interpolation between the k-points): 6.7 min on 4 vCPUs (AMD EPYC)."]}}